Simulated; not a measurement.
{"formula": "ZnP2O6", "space_group": "Cc", "property": "electric field gradients and quadrupole couplings", "method": {"name": "r²SCAN", "program": "dft", "known_error": "In our tests on 74 crystals, 83 quadrupole couplings of various elements lay typically 10% from the measured ones, and within 25% four times in five, though small ones can be far off."}, "notes": ["The gradients are for atoms at rest. Vzz is the tensor's principal value of largest size. A coupling is the size of eQVzz/h, for the isotope's tabulated quadrupole moment Q (Stone, IAEA, INDC(NDS)-0833, 2021). A site's number counts its element's sites in the structure's order.", "The remaining notes are on the crystal's structure and ground state.", "A real form can lie above another if it is made at high pressure or temperature. DFT can also misrank two forms, as r²SCAN puts rutile above anatase, and hcp Co above bcc.", "The gap in r²SCAN is typically 20 to 30% too narrow, by our tests."], "caution": "The crystal's structure or ground state is in some doubt; see the notes after the results.", "structure": {"cell": {"a": 7.658, "b": 7.628, "c": 16.346, "beta": 92.07}, "sites": [["Zn", "4a", 0, 0.0993, 0], ["Zn", "4a", 0.0896, 0.1937, 0.2155], ["P", "4a", 0.176, 0.2105, 0.7435], ["P", "4a", 0.1893, 0.4806, 0.3554], ["P", "4a", 0.4108, 0.0176, 0.9727], ["P", "4a", 0.4153, 0.2705, 0.108], ["O", "4a", 0.0016, 0.4328, 0.3895], ["O", "4a", 0.0361, 0.3027, 0.6817], ["O", "4a", 0.1177, 0.0316, 0.7657], ["O", "4a", 0.1542, 0.3242, 0.8235], ["O", "4a", 0.2195, 0.3607, 0.2857], ["O", "4a", 0.2204, 0.0371, 0.9563], ["O", "4a", 0.2331, 0.2084, 0.1201], ["O", "4a", 0.3212, 0.4926, 0.4238], ["O", "4a", 0.3515, 0.2314, 0.7088], ["O", "4a", 0.4501, 0.4618, 0.0974], ["O", "4a", 0.478, 0.1515, 0.506], ["O", "4a", 0.4881, 0.1711, 0.0307]], "relaxed_in": "r²SCAN", "starting_structure": "a measured one from the Crystallography Open Database"}, "values": {"sites": {"Zn1": {"Vzz_1e21_V_per_m2": 2.87, "asymmetry": 0.33, "Vzz_axis": "at 72° to its shortest bond (to O)", "isotope": "67Zn", "quadrupole_coupling_size_MHz": 8.48, "highest_NQR_line_MHz": 2.49}, "Zn2": {"Vzz_1e21_V_per_m2": 3.47, "asymmetry": 0.32, "Vzz_axis": "at 75° to its shortest bond (to O)", "isotope": "67Zn", "quadrupole_coupling_size_MHz": 10.2, "highest_NQR_line_MHz": 3.01}, "P1": {"Vzz_1e21_V_per_m2": -6.73, "asymmetry": 0.58}, "P2": {"Vzz_1e21_V_per_m2": -7.12, "asymmetry": 0.5}, "P3": {"Vzz_1e21_V_per_m2": -6.55, "asymmetry": 0.58}, "P4": {"Vzz_1e21_V_per_m2": -6.72, "asymmetry": 0.48}, "O1": {"Vzz_1e21_V_per_m2": 13.6, "asymmetry": 0.38, "isotope": "17O", "quadrupole_coupling_size_MHz": 8.42, "highest_NQR_line_MHz": 2.46}, "O2": {"Vzz_1e21_V_per_m2": 13.9, "asymmetry": 0.4, "isotope": "17O", "quadrupole_coupling_size_MHz": 8.59, "highest_NQR_line_MHz": 2.5}, "O3": {"Vzz_1e21_V_per_m2": 10.1, "asymmetry": 0.26, "isotope": "17O", "quadrupole_coupling_size_MHz": 6.25, "highest_NQR_line_MHz": 1.85}, "O4": {"Vzz_1e21_V_per_m2": 14.4, "asymmetry": 0.29, "isotope": "17O", "quadrupole_coupling_size_MHz": 8.89, "highest_NQR_line_MHz": 2.62}, "O5": {"Vzz_1e21_V_per_m2": 9.62, "asymmetry": 0.18, "isotope": "17O", "quadrupole_coupling_size_MHz": 5.95, "highest_NQR_line_MHz": 1.77}, "O6": {"Vzz_1e21_V_per_m2": 10.2, "asymmetry": 0.22, "isotope": "17O", "quadrupole_coupling_size_MHz": 6.32, "highest_NQR_line_MHz": 1.88}, "O7": {"Vzz_1e21_V_per_m2": 9.71, "asymmetry": 0.33, "isotope": "17O", "quadrupole_coupling_size_MHz": 6.01, "highest_NQR_line_MHz": 1.77}, "O8": {"Vzz_1e21_V_per_m2": 10.3, "asymmetry": 0.05, "isotope": "17O", "quadrupole_coupling_size_MHz": 6.38, "highest_NQR_line_MHz": 1.91}, "O9": {"Vzz_1e21_V_per_m2": 10.7, "asymmetry": 0.23, "isotope": "17O", "quadrupole_coupling_size_MHz": 6.61, "highest_NQR_line_MHz": 1.96}, "O10": {"Vzz_1e21_V_per_m2": 9.69, "asymmetry": 0.32, "isotope": "17O", "quadrupole_coupling_size_MHz": 6.0, "highest_NQR_line_MHz": 1.76}, "O11": {"Vzz_1e21_V_per_m2": 10.4, "asymmetry": 0.15, "isotope": "17O", "quadrupole_coupling_size_MHz": 6.43, "highest_NQR_line_MHz": 1.92}, "O12": {"Vzz_1e21_V_per_m2": 13.8, "asymmetry": 0.39, "isotope": "17O", "quadrupole_coupling_size_MHz": 8.56, "highest_NQR_line_MHz": 2.5}}}, "ground_state": {"method": "r²SCAN", "program": "dft", "energy_above_hull_meV_per_atom": 15, "magnetic_order": "none"}, "notes_on_the_results": {"notes": ["The remaining notes are on the crystal's structure and ground state.", "The crystal lies 15 meV per atom above another structure of this formula, a measured one (COD 1007095) in space group C2/c."]}, "run_times": {"this_property": ["r²SCAN single point with electric field gradients (36 atoms, 98 k-points): 21 s on 16 vCPUs (AMD EPYC)."]}}